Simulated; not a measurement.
{"formula": "CaSb2S4", "space_group": "C2", "property": "orbital make-up of the electronic states", "method": {"name": "r²SCAN+rVV10, with Löwdin's projections of the states", "program": "our DFT code", "known_error": "In our tests on 61 crystals, our DFT code and VASP agreed within 0.05 eV on a centre and 1 point on a share nine times in ten, but another choice of orbitals often changes a share by 10 to 60% of itself, and typically moves a centre by 0.1 eV, or by 0.3 for an early metal's d and 0.7 for a metal's p."}, "notes": ["Our DFT code projects the states on free atoms' orbitals, made orthogonal by Löwdin's method, and our own script averages over energy, so counts and shares are approximate.", "A shell's centre is the mean energy of the middle 80% of its filled states, over all its element's atoms, and its marks are the means around their 10% and 90% points. Its count includes its share of the bonds, so a formally empty shell has one too.", "Energies are from the valence-band top, and states are counted down to −17 eV. A shell may have gaps between its marks, so its centre is a mean and needn't be a level. Weight in a distant band can pull a mark far out, and the centre too.", "The shares of the highest filled and the lowest empty state are means over any states that are degenerate with them. Those within 0.3 eV can differ, since a flatter band nearby can outweigh that state.", "The rest of the states lies in shells that aren't named, such as most elements' outer s, or in no orbital, as between the atoms. Most metals' empty p shells aren't projected on, so their neighbours' counts and shares take in part of that weight.", "The empty d shell of Ca is projected on for the shares, and not for the counts.", "The d shell of Ca is wide enough to take in part of the neighbours' states, so its weight in the filled states can be too high.", "These states are calculated without spin–orbit coupling, which would split Sb 5p.", "The remaining notes are on the crystal's structure and ground state.", "The gap in r²SCAN+rVV10 is typically 20 to 30% too narrow, by our tests."], "values": {"filled_shells": {"Sb 5s": {"electrons_per_atom": 1.8, "centre_eV": -8.33, "lower_mark_eV": -13.8, "upper_mark_eV": -1.4}, "Sb 5p": {"electrons_per_atom": 2.4, "centre_eV": null, "lower_mark_eV": null, "upper_mark_eV": -1.6}, "S 3p": {"electrons_per_atom": 4.8, "centre_eV": -2.51, "lower_mark_eV": -5.4, "upper_mark_eV": -0.8}}, "shares_within_0.3_eV_of_the_valence_band_top_percent": {"S 3p": 75, "Sb 5s": 12, "Sb 5p": 8, "Ca 3d": 2, "the rest": 2}, "shares_within_0.3_eV_of_the_conduction_band_bottom_percent": {"Sb 5p": 49, "S 3p": 26, "Ca 3d": 6, "Sb 5s": 4, "the rest": 15}, "shares_of_the_highest_filled_state_percent": {"S 3p": 77, "Sb 5s": 13, "Sb 5p": 8, "Ca 3d": 1, "the rest": 2}, "shares_of_the_lowest_empty_state_percent": {"Sb 5p": 52, "S 3p": 24, "Sb 5s": 4, "Ca 3d": 4, "the rest": 16}}, "structure": {"cell": {"a": 12.26, "b": 9.383, "c": 8.591, "beta": 134.21}, "sites": [["Ca", "2a", 0, 0, 0], ["Ca", "2b", 0, 0.1527, 0.5], ["Sb", "4c", 0.0034, 0.4958, 0.7312], ["Sb", "4c", 0.2135, 0.8089, 0.6983], ["S", "4c", 0.0356, 0.8762, 0.7305], ["S", "4c", 0.0602, 0.2479, 0.8652], ["S", "4c", 0.1932, 0.4167, 0.6494], ["S", "4c", 0.193, 0.5497, 0.2411]], "relaxed_in": "r²SCAN+rVV10", "starting_structure": "a calculated one from the Alexandria database"}, "ground_state": {"method": "r²SCAN+rVV10", "program": "our DFT code", "energy_above_hull_meV_per_atom": 69, "magnetic_order": "none"}, "notes_on_the_results": {"notes": ["Part of Sb 5p lies far down, among the s bands, which pull its lower mark down to −12.4 eV, and can pull its centre too, which comes out at −4.54 eV, so neither is given as a value.", "The remaining notes are on the crystal's structure and ground state.", "The crystal's relaxation began in space group P1 with 14 atoms in the primitive cell, and ended within 0.03 Å of the higher symmetry of space group C2."]}, "run_times": {"this_property": ["Our DFT code, r²SCAN+rVV10 single point with density of states, 2 runs (14 atoms, 4×4×4 k-mesh, 9×9×9 k-mesh for the density of states): 2.0 min each on 16 vCPUs (AMD EPYC).", "Of these, the runs added for the analysis of the shells (methods run: r²SCAN+rVV10) used 32 vCPU-minutes.", "Of these, the runs added for the analysis of the band edges (methods run: r²SCAN+rVV10) used 32 vCPU-minutes.", "A calculation may also rest on runs that weren't added for it."]}}